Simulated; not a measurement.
{"formula": "Cs3Ag2ZnF9", "space_group": "P4/mmm", "property": "orbital make-up of the electronic states", "method": {"name": "r²SCAN, with Löwdin's projections of the states", "program": "our DFT code", "known_error": "In our tests on 61 crystals, our DFT code and VASP agreed within 0.05 eV on a centre and 1 point on a share nine times in ten, but another choice of orbitals often changes a share by 10 to 60% of itself, and typically moves a centre by 0.1 eV, or by 0.3 for an early metal's d and 0.7 for a metal's p."}, "notes": ["Our DFT code projects the states on free atoms' orbitals, made orthogonal by Löwdin's method, and our own script averages over energy, so counts and shares are approximate."], "caution": "The crystal's structure or ground state is in some doubt; see the notes after the results.", "structure": {"cell": {"a": 4.329, "c": 13.267}, "sites": [["Cs", "1a", 0, 0, 0], ["Cs", "2g", 0, 0, 0.3404], ["Ag", "2h", 0.5, 0.5, 0.1719], ["Zn", "1d", 0.5, 0.5, 0.5], ["F", "1c", 0.5, 0.5, 0], ["F", "2e", 0, 0.5, 0.5], ["F", "2h", 0.5, 0.5, 0.3516], ["F", "4i", 0, 0.5, 0.1697]], "relaxed_in": "r²SCAN", "starting_structure": "a calculated one, made by putting other elements into a structure from the Materials Project or the Crystallography Open Database and relaxing it with the learned potential PET-OMat"}, "values": {"filled_shells": null, "shares_at_the_fermi_level_percent": null}, "ground_state": {"method": "r²SCAN", "program": "our DFT code", "energy_above_hull_meV_per_atom": 23, "magnetic_order": "none"}, "notes_on_the_results": {"notes": ["A run for this analysis departs from the ground state's: a moment differs by 0.15 μB. So one of the two isn't converged, or they are in different states. For that reason its figures, which follow, don't count as the crystal's values. Filled states per atom, of the shells that this analysis covers, with their centre, and in brackets their mean energies around the 10% and the 90% mark: Cs 5p, 5.9 electrons at −5.75 eV (−6.37 to −3.55); Ag 4d, 9.4 electrons at −2.65 eV (−5.11 to −1.01); Zn 3d, 9.9 electrons at −4.10 eV (−5.24 to −1.98); F 2p, 5.7 electrons at −3.02 eV (−5.40 to −1.60). Energies are from the Fermi level, and states are counted down to −12 eV, or −17 for Cs 5p and Zn 3d. A shell may have gaps between its marks, and a little weight in a distant band can pull either one far out.", "A run for this analysis departs from the ground state's: a moment differs by 0.15 μB. So one of the two isn't converged, or they are in different states. For that reason its figures, which follow, don't count as the crystal's values. States at the Fermi level, per eV and per atom of each element: Ag 4d 0.898, Zn 3d 0.053 and F 2p 0.164. So the states there are 53% Ag 4d, 2% Zn 3d, 43% F 2p and 2% in other orbitals. All the states, of both spins, per eV and atom: 0.227 at the Fermi level. Below it they average 0.238 over 0.3 eV and 0.306 over 1.5 eV, and above it 0.217 and 0.089. Within 1.5 eV of the Fermi level, and averaged over about 0.1 eV, that density is highest (1.24) at the lower end of that range. It is lowest (0.000) at the upper end of that range. The empty d shell of Cs isn't projected on, though those of Ca, Sr and Ba are. So the other atoms' figures take in part of that weight, and can read up to about a fifth higher than they would beside one of those three.", "The remaining notes are on the crystal's structure and ground state.", "The ground state's Fermi level lies about 0.9 eV below a gap of about 3.3 eV, with 2 holes between them for every 15 atoms.", "By the formula's charges, there are holes on its Ag or its anions, which r²SCAN may spread too far. So the real crystal may have moments or a gap, as most other salts with such holes do in our calculations."]}, "run_times": {"this_property": ["Our DFT code, r²SCAN single point with density of states, 3 runs (15 atoms, 1,125-point k-mesh for the density of states, spin-polarised): from 67 s (192 k-points) to 2.3 min (676 k-points) on 16 vCPUs (Intel Xeon), summing to 4.6 min."]}}